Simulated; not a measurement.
{"step": "CH2CCHC(CH2)O* → CH2C(O)CHCCH* + H*", "face": "RuAl(110)", "about": "Part of a network of reactions for the thermal atomic layer deposition of RuAl on itself. The slab was cut from the crystal at rev-vdW-DF2's lattice (a = 2.993 Å), and is 6.3 Å thick, with its lowest 50% of atoms held and Al and Ru outermost. In rev-vdW-DF2 its surface energy is 42% above that of the lowest face that was tried, (100), at chemical potentials midway between those of the film's equilibria with its two neighbouring solids. In rev-vdW-DF2's tests of this slab with Cl, CO and an adatom, a finer k-mesh than the energies' moved an energy of adsorption by up to 0.007 eV (0.4%), a wider cell (where the site was the same) by 0.01 eV (0.6%), and more held layers by 0.05 eV (2.7%), where the percentages are of those energies' mean size. The clean slab has no moment in rev-vdW-DF2, but r²SCAN+rVV10 has a magnetic state that is 1 meV an atom lower, which isn't used.", "method": "Plane-wave PAW DFT in our DFT code. rev-vdW-DF2 made the structures and vibrations, from starts that learned potentials proposed, and r²SCAN+rVV10, optB88-vdW and RPBE are single points on those structures. optB88-vdW is close kin to rev-vdW-DF2, so their agreement shows little, and RPBE has no dispersion, so it binds large fragments too weakly. A star marks what is adsorbed. Each fragment is alone in its cell on a clean face, where a film that grows is crowded and rough. Energies are electronic, with no zero-point energy unless they say so. The slab is Al32Ru32, with its lowest 32 atoms held, in a cell of 1.01 nm² by 22.5 Å, with a dipole correction. Its k-mesh is 2×2 shifted for structures and 3×3 for energies, which are extrapolated from a Gaussian smearing of 0.2 eV. Each energy had a search for lower electronic states. rev-vdW-DF2's also tested for a magnet, and the other methods have spin only where it found one. Wavenumbers are with the slab held still, so by the reduced mass the stretch of a bond to one of its atoms is too low, by up to about half where that atom is much the lighter. Reactants and products are each at their lowest found, and apart, from runs that aren't among those timed here. Atoms count as bonded within 1.22 times the sum of their covalent radii plus 0.1 Å, and hollows of different stacking aren't told apart.", "search": "The learned potential PET-MAD began 18 scans and 40 guesses with the bonds half made, and refined the lowest, which it also tried at 24 other places. Another learned potential climbed from 32 copies of the lowest tops. DFT tried 2 of the lowest paths, and a lower one may exist. Moves between sites and conformers are taken to be faster than the step. One calculator jumped between all these structures, which is the likely cause of any warning on its trajectory's energy.", "known_errors": ["Against 15 barriers of small molecules on Ru, Rh, Ir and NiAl, derived from measurements (three are those of functionals that match molecular beams, one of them RPBE), the mean absolute error was 0.41 eV (46% of the mean size) in rev-vdW-DF2, 0.50 (55%) in r²SCAN+rVV10, 0.35 (39%) in optB88-vdW and 0.16 (18%) in RPBE. On average rev-vdW-DF2 put the 7 from the gas 0.56 eV (77%) too low, the 5 splittings on the surface 0.29 eV (31%) too low and the 3 recombinations 0.28 eV (22%) too high. In rev-vdW-DF2, 29 differences between them of over 0.2 eV (0.87 on average) were 58% off, and 86% had the right sign. So rev-vdW-DF2 missed our pass mark (0.2 eV and 25%, with differences under 50% off and 85% right in sign). RPBE met it. Trends between faces are barely tested. No measured case had a halogen, a precursor or a large ligand, or was on Mo or a silicide.", "A random 162 steps were searched again on PET-MAD alone, about three times as hard and from another seed. In rev-vdW-DF2 its top was over 0.1 eV lower (about 14% of a typical barrier) in 24, and that much higher in 11. Only 10 of the lower ones were converged saddles that lead to the products, and those were at most 0.5 eV lower.", "As a test of the program alone, VASP made r²SCAN+rVV10 single points on the same structures for 1099 steps of smaller fragments without spin. Its barriers differed from our DFT code's by a mean 0.004 eV (0.6% of their mean size), and by at most 0.03."], "outcome": "The top is a saddle that was converged on DFT's forces, with a negative curvature along its mode. DFT relaxations from its two sides gave the structures before and after it. Those could stop at 0.05 eV/Å, so either may be a shelf and no true minimum.", "top_above_the_reactants_eV": {"rev-vdW-DF2": 0.19, "r²SCAN+rVV10": 0.19, "optB88-vdW": 0.27, "RPBE": 0.26, "range": "0.08 eV, 35% of their mean size (0.08 eV without RPBE)"}, "reaction_energy_eV": {"rev-vdW-DF2": -0.38, "r²SCAN+rVV10": -0.51, "optB88-vdW": -0.28, "RPBE": -0.3, "range": "0.23 eV, 63% of their mean size (0.23 eV without RPBE)", "signs": "agree"}, "rates": {"about": "By transition-state theory, at kT/h over the highest in free energy of the top and the two sides, with no tunnelling, diffusion or count of equivalent paths. Where two fragments meet, a constant is per site, and is to be multiplied by both coverages. The adsorbate's atoms vibrate harmonically on a rigid slab, with imaginary modes and those under 50 cm⁻¹ raised to that, which understates the entropy of what is loosely bound.", "°C": [200, 300, 400], "forward": {"rev-vdW-DF2_zero_point_change_to_the_top_eV": -0.14, "rev-vdW-DF2_prefactor_over_the_top_at_300_°C_per_s": "8.7e+12", "log10_rate_constant_per_s": {"rev-vdW-DF2": [12.3, 12.5, 12.6], "r²SCAN+rVV10": [12.3, 12.5, 12.6], "optB88-vdW": [11.4, 11.8, 12.0], "RPBE": [11.6, 11.9, 12.1], "range": [0.9, 0.7, 0.6], "range_without_RPBE": [0.9, 0.7, 0.6]}}, "backward": {"rev-vdW-DF2_zero_point_change_to_the_top_eV": 0.0, "rev-vdW-DF2_prefactor_over_the_top_at_300_°C_per_s": "8.7e+12", "log10_rate_constant_per_s": {"rev-vdW-DF2": [6.8, 7.9, 8.7], "r²SCAN+rVV10": [5.4, 6.7, 7.7], "optB88-vdW": [7.0, 8.0, 8.8], "RPBE": [7.0, 8.1, 8.8], "range": [1.6, 1.4, 1.1], "range_without_RPBE": [1.6, 1.3, 1.1]}}}, "in_rev-vdW-DF2": {"apart": {"CH2CCHC(CH2)O*": "C to 1 Ru (×2); C to 1 Al and 2 Ru; C to 1 Al; O to 1 Al and 1 Ru", "CH2C(O)CHCCH*": "C to 2 Ru; C to 1 Al and 1 Ru; C to 1 Al; C to 1 Ru (×2); O to 1 Al and 1 Ru", "H*": "H to 2 Ru"}, "along_the_path": {"before": {"eV_against_the_top_on_the_structures_mesh": -0.14, "parting_C1–H3_Å": 1.18, "bonded": "C to 2 Ru; H to 1 Ru; C to 1 Al and 1 Ru; C to 1 Al; C to 1 Ru (×2); O to 1 Al and 1 Ru"}, "top": {"eV_against_the_top_on_the_structures_mesh": 0.0, "parting_C1–H3_Å": 1.52, "bonded": "C to 2 Ru; H to 1 Ru; C to 1 Al and 1 Ru; C to 1 Al; C to 1 Ru (×2); O to 1 Al and 1 Ru"}, "after": {"eV_against_the_top_on_the_structures_mesh": -0.71, "parting_C1–H3_Å": 3.04, "bonded": "C to 2 Ru; H to 2 Ru; C to 1 Al and 1 Ru; C to 1 Al; C to 1 Ru (×2); O to 1 Al and 1 Ru"}}, "at_the_top": {"bonds_to_the_slab_Å": {"C1–Ru(s)": [2.13, 2.19], "H3–Ru(s)": [1.68], "C4–Ru(s)": [2.04], "C4–Al(s)": [2.26], "C5–Al(s)": [2.46], "C7–Ru(s)": [2.17], "C8–Ru(s)": [2.24], "O11–Al(s)": [1.86], "O11–Ru(s)": [2.31]}, "own_bonds_Å": {"C1–C4": 1.42, "C4–C5": 1.38, "C5–C7": 1.47, "C7–C8": 1.42, "C7–O11": 1.39}, "bader_charge_e": -1.69, "bader_charges_e": {"C1": -0.27, "C4": -0.46, "C5": -0.12, "C7": 0.4, "C8": -0.14, "O11": -1.23}, "work_function_eV": {"clean": 4.91, "with_it": 4.45}, "d_band_centre_of_the_bonded_atoms_when_clean_eV": -0.83, "largest_move_of_a_slab_atom_Å": 0.23, "wavenumbers_cm-1": "790i 113 171 206 282 290 313 336 356 433 475 528 550 566 617 725 779 813 893 896 935 1019 1123 1206 1221 1332 1438 1486 1760 3009 3012 3023 3105", "structure_Å": "C1 0.00 0.00 1.72; H2 0.60 -0.38 2.56; H3 -1.14 -1.00 1.77; C4 -0.36 1.37 1.67; C5 -1.37 2.17 2.19; H6 -2.09 1.74 2.90; C7 -1.55 3.60 1.92; C8 -2.75 4.27 2.28; H9 -3.50 3.71 2.84; H10 -2.69 5.33 2.51; O11 -0.45 4.36 1.54; Ru(s) 0.92 1.15 0.10; Ru(s) -0.79 -1.18 0.13; Al(s) -1.79 1.28 -0.07; Ru(s) -2.74 3.71 0.10; Al(s) 0.22 3.57 -0.01; Ru(s) -0.84 6.07 0.03"}}, "run_times": ["a search for a fragment's poses with the learned potential PET-MAD (75 atoms): 546 s on 16 vCPUs (Intel Xeon).", "a search for a step's saddles with the learned potential PET-MAD (75 atoms): 554 s on 16 vCPUs (AMD EPYC).", "rev-vdW-DF2 search for a saddle and its ends in our DFT code, with the learned potential PET-MAD choosing the steps (75 atoms): 368 s on 16 vCPUs (AMD EPYC).", "rev-vdW-DF2 relaxation of a slab in our DFT code (64 atoms): 22 s on 16 vCPUs (AMD EPYC).", "rev-vdW-DF2 single point on a slab in our DFT code, with a search for lower electronic states, 3 runs (64 to 75 atoms): 40 to 566 s each on 16 vCPUs (Intel Xeon).", "r²SCAN+rVV10 single point on a slab in our DFT code, with a search for lower electronic states, 2 runs (64 to 75 atoms): 60 to 93 s each on 16 vCPUs (AMD EPYC).", "optB88-vdW single point on a slab in our DFT code, with a search for lower electronic states, 2 runs (64 to 75 atoms): 61 to 94 s each on 16 vCPUs (Intel Xeon).", "RPBE single point on a slab in our DFT code, with a search for lower electronic states, 2 runs (64 to 75 atoms): 22 to 45 s each on 16 vCPUs (Intel Xeon).", "searches for saddles and their ends with a learned potential, and not DFT (75 atoms): 19 s on one shared H100.", "rev-vdW-DF2 force constants of an adsorbate by finite differences in our DFT code, 2 runs (75 atoms): 341 to 384 s each on 16 vCPUs (AMD EPYC)."]}